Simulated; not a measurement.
{"formula": "BaZr2F10", "space_group": "C2/c", "property": "Seebeck coefficient against doping and temperature", "of": {"carriers": "holes"}, "method": {"name": "Boltzmann equation at a constant relaxation time, on r²SCAN's bands with spin–orbit coupling", "program": "The DFT code and BoltzTraP2 26.3.1", "known_error": "In our only tests with gaps over 1 eV in r²SCAN, on three oxides and TiCoSb, whose gaps reach 2.2 eV, it fell short of all 14 measured coefficients, typically by a third. Our checks add no k-points between the lines that a note describes, so a value can occasionally be off by several times what they show, above all where many bands cross near an edge, as in a supercell."}, "notes": ["Each mass is that of one parabolic band with as many holes and the same conductivity or Seebeck coefficient.", "The values without an axis are for grains of all orientations side by side. In so low a symmetry the axes are the conductivity's principal ones, which are found anew at each doping and temperature.", "While one sign of carrier conducts, the coefficient depends on how the relaxation time changes with energy, and not on its length. The second set of values has scattering in proportion to the density of states, which in doped crystals missed measurements by more, nearly always falling short, and sometimes had the wrong sign.", "Doping only moves the Fermi level in the static crystal's bands, which is crude at 10²¹ per cm³. Phonon drag and polarons are left out, and whether the crystal can be so doped or so heated isn't calculated.", "The remaining notes are on the crystal's structure and ground state.", "The gap of a halide in r²SCAN is typically 25 to 35% too narrow, by our tests."], "caution": "Some of these results are doubtful; see the notes after them.", "structure": {"cell": {"a": 6.074, "b": 15.644, "c": 8.779, "beta": 106.65}, "sites": [["Ba", "4e", 0, 0.0699, 0.25], ["Zr", "8f", 0.1874, 0.3447, 0.0972], ["F", "4e", 0, 0.2988, 0.25], ["F", "4e", 0, 0.7987, 0.25], ["F", "8f", 0.1121, 0.3602, 0.5636], ["F", "8f", 0.1487, 0.2068, 0.0701], ["F", "8f", 0.194, 0.0552, 1.0001], ["F", "8f", 0.2412, 0.4328, 0.2663]], "relaxed_in": "r²SCAN", "starting_structure": "a measured one from the Crystallography Open Database"}, "values": {"net_doping_per_cm3": [1e+18, 1e+19, 1e+20, 1e+21], "seebeck_coefficient_microvolt_per_K": {"300 K": [788, 590, 391, 191], "600 K": [853, 654, 456, 259], "900 K": [893, 695, 496, 299]}, "seebeck_coefficient_with_scattering_by_density_of_states_microvolt_per_K": {"300 K": [786, 587, 389, 187], "600 K": [857, 658, 460, 264], "900 K": [910, 712, 514, 318]}, "seebeck_coefficient_by_axis_microvolt_per_K": {"best conducting": {"300 K": [788, 590, 391, 189], "600 K": [null, null, null, null], "900 K": [null, null, null, null]}, "second": {"300 K": [791, 593, 395, null], "600 K": [935, 737, 539, 347], "900 K": [987, 788, 590, 392]}, "third": {"300 K": [785, 586, 388, 198], "600 K": [889, 691, 493, 297], "900 K": [915, 716, 518, 319]}}, "conductivity_over_relaxation_time_1e18_per_ohm_m_s": {"300 K": [0.00093, 0.0093, 0.092, 0.84], "600 K": [0.00057, 0.0057, 0.056, 0.53], "900 K": [0.00044, 0.0044, 0.044, 0.42]}, "conductivity_over_relaxation_time_by_axis_1e18_per_ohm_m_s": {"best conducting": {"300 K": [0.0023, 0.023, 0.23, 2.1], "600 K": [null, null, null, null], "900 K": [null, null, null, null]}, "second": {"300 K": [0.00023, 0.0023, 0.023, 0.2], "600 K": [0.00019, 0.0019, 0.019, 0.19], "900 K": [0.00023, 0.0023, 0.023, 0.23]}, "third": {"300 K": [0.00023, 0.0023, 0.023, 0.2], "600 K": [0.00018, 0.0018, 0.018, 0.18], "900 K": [0.00016, 0.0016, 0.016, 0.16]}}, "fermi_level_below_the_valence_band_top_eV": {"300 K": [-0.2, -0.14, -0.08, -0.01], "600 K": [-0.44, -0.32, -0.2, -0.08], "900 K": [-0.69, -0.51, -0.33, -0.15]}, "conductivity_mass_in_electron_masses": {"300 K": [30, 30, 31, 34], "600 K": [50, 50, 50, 53], "900 K": [64, 64, 65, 67]}, "seebeck_mass_in_electron_masses": {"300 K": [9.8, 9.8, 9.7, 8.9], "600 K": [8.1, 8.1, 8.1, 7.9], "900 K": [7.4, 7.4, 7.3, 7.2]}, "highest_power_factor_over_relaxation_time_1e10_W_per_m_K2_s": {"300 K": 3.1, "600 K": 3.6, "900 K": 3.8}, "doping_at_that_power_factor_per_cm3": {"300 K": 1e+21, "600 K": 1e+21, "900 K": 1e+21}, "seebeck_coefficient_at_that_power_factor_microvolt_per_K": {"300 K": 194, "600 K": 259, "900 K": 299}, "gap_of_these_bands_eV": 6.78}, "ground_state": {"method": "r²SCAN", "program": "dft", "energy_above_hull_meV_per_atom": 14, "magnetic_order": "none"}, "notes_on_the_results": {"notes": ["The holes are so heavy that they may hop rather than move in bands, which the calculation assumes.", "The bands have a gap of 6.78 eV, against a gap of 6.79 eV without spin–orbit coupling.", "Within 0.3 eV of their top, the valence bands have maxima at the zone-boundary point k = (0.5, 0.5, 0) (one valley), at the zone-boundary point k = (0, 0, 0.5) (one valley, 0.06 eV lower), at the zone-boundary point k = (0.5, 0.5, −0.5) (one valley, 0.10 eV lower), at the zone-boundary point k = (0, 1, 0.5) (one valley, 0.10 eV lower) and further off at other points. Here k is in the reciprocal axes of the conventional cell. Valleys with a barrier of under 15 meV between them count as one. Where two bands cross, the interpolation can make the crossing look like a valley.", "The sums count the calculated bands' states within 1.2 eV of the band edges, with BoltzTraP2's limit on the Fermi function's argument (fd._FD_XMAX) set to 60. For the second set, our script finds the mean squared velocity at each energy in bins of 0.005 meV, on up to eight randomly shifted k-meshes.", "BoltzTraP2 interpolated the bands from 205 k-points that symmetry leaves distinct, and misses further points near the edges by about 2 meV. The crystal's lattice planes lie up to 8.4 Å apart, so each k-point near a band edge was put on a line of 16 across the zone, at right angles to those planes. As a check, the sums were repeated with lines of half as many, and with a Fourier series that is smoother from one line to the next, each time with other random shifts. That changes the given tables of Seebeck coefficients and conductivities by 5% or less, with a coefficient's size taken as at least 86 μV/K and at most 500. Any that it changes by over 5%, or doesn't give, is null, as is an axis's coefficient wherever its conductivity is. So is any mass or power factor that rests on one, or itself changes by over 10%, or whose best doping isn't settled.", "The highest power factor is sought among the dopings of 10¹⁷ to 10²¹ per cm³ that give the coefficient the carriers' own sign, and leave the Fermi level within 0.5 eV of the gap. At 600 and 900 K it is still rising at one of those limits."]}, "run_times": {"this_property": ["r²SCAN+SOC single point with band energies, 2 runs (26 atoms, 24 k-points): 32 s (bands at 33 k-points) and 48 s (bands at 66 k-points) on 16 vCPUs (AMD EPYC).", "r²SCAN+SOC single point with band energies (26 atoms, 24 k-points, bands at 148 k-points): 1.9 min on 16 vCPUs (Intel Xeon).", "BoltzTraP2, band interpolation and Boltzmann transport, 3 runs (26 atoms, 34 bands): from 45 s to 57 s (both of those: 205 irreducible k-points) on 4 vCPUs (AMD EPYC), summing to 2.6 min.", "BoltzTraP2, band interpolation and search for valleys (26 atoms, 34 bands, 63 irreducible k-points): 2 s on 4 vCPUs (AMD EPYC).", "Together these used 62 vCPU-minutes."]}}